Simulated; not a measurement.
{"formula": "AgGaO2", "space_group": "Pna2_1", "property": "vacancy", "of": {"defect": "O vacancy", "site": ["O", "4a", 0.1173, 0.1669, 0.4267], "charge": 0}, "method": {"name": "r²SCAN supercell, relaxed in a fixed cell", "program": "dft", "known_error": "In 25 pure metals the vacancy's energy was 0.3 eV from the measured one on average and up to 1.1 eV off, and O's in twelve oxides 0.8 eV and up to 1.9; no alloy or metallic compound was checked, and of magnetic compounds only two oxides, whose O vacancies were 0.3 and 0.9 eV too high."}, "notes": ["It is in a supercell of 64 atoms that repeats every 10.6 Å.", "In the compound the chemical potential of O is at most its element's, and wherever it is lower, the vacancy costs less by as much.", "Only the neutral defect was calculated, though in a crystal with a gap a charged one may cost less.", "An element's sites are numbered in the order in which the structure lists them.", "The remaining notes are on the crystal's structure and ground state.", "A real form can lie above another if it is made at high pressure or temperature. DFT can also misrank two forms, as r²SCAN puts rutile above anatase, and hcp Co above bcc.", "r²SCAN puts Cu's and Ag's filled d levels too high, so such a compound's gap is typically 0.8 to 1.5 eV too narrow, and can close."], "caution": "The crystal's structure or ground state is in some doubt; see the notes after the results.", "structure": {"cell": {"a": 5.531, "b": 7.161, "c": 5.504}, "sites": [["Ag", "4a", 0.0479, 0.1292, 0], ["Ga", "4a", 0.0624, 0.6243, 0.0035], ["O", "4a", 0.0395, 0.5814, 0.3327], ["O", "4a", 0.1173, 0.1669, 0.4267]], "relaxed_in": "r²SCAN", "starting_structure": "a measured one from the Crystallography Open Database"}, "values": {"formation_energy_with_its_atom_put_in_its_element_eV": 3.05, "the_same_with_no_atom_moved_eV": 3.96, "element_as": "O₂ molecules", "change_of_net_moment_muB": 0.0}, "ground_state": {"method": "r²SCAN", "program": "dft", "energy_above_hull_meV_per_atom": 89, "magnetic_order": "none"}, "notes_on_the_results": {"notes": ["Of the sites that DFT relaxed, the cheapest is O2.", "Relaxing moves the nearest atoms: 2 Ga by 0.09 Å inwards on average. The distances that shorten by 0.4 Å or more, to under 3.6 Å, are 1 Ag–Ag from 3.36 to 2.71 Å, 1 Ag–Ga from 3.34 to 2.70 Å, 1 Ag–Ga from 3.24 to 2.71 Å, 1 Ag–Ga from 3.51 to 2.78 Å, 1 Ag–Ga from 3.62 to 2.89 Å, 1 Ag–O from 3.72 to 3.24 Å and 2 more, which may include new bonds. Further out, 2 Ag move by 0.6 to 0.7 Å.", "The crystal's gap in r²SCAN is 0.72 eV, and the vacancy leaves no level deep in it, and no free electrons or holes. Its filled levels lie up to about 0.1 eV above the valence band, so any electrons that it frees lie there or lower.", "A learned potential (PET-OMat) gave DFT its first guesses, and found no other low minimum by pushing the atoms around this vacancy. From the undistorted crystal, DFT reached the same energy. Also relaxed: O1, 0.06 eV higher (its largest move is Ag's 0.73 Å and its shortest new contact is Ag–Ag at 2.66 Å).", "The remaining notes are on the crystal's structure and ground state.", "The crystal lies 89 meV per atom above another structure of this formula, one from the Materials Project in space group P6_3/mmc."]}, "run_times": {"this_property": ["The learned potential PET-OMat, relaxations of a supercell with a vacancy (63 atoms, 2 defect positions): 66 s on 16 vCPUs (Intel Xeon).", "r²SCAN relaxation in a fixed cell, 5 runs (16 k-points): from 63 s (64 atoms, 5 steps) to 96 s (63 atoms, 8 steps) on 16 vCPUs (AMD EPYC), summing to 6.6 min.", "r²SCAN single point, 12 runs (63 atoms): from 42 s (16 k-points) to 97 s (48 k-points) on 16 vCPUs (AMD EPYC), summing to 13 min.", "r²SCAN single point, 2 runs (16 atoms): 14 s (64 k-points) and 26 s (192 k-points) on 4 vCPUs (AMD EPYC).", "Together these used 5.7 vCPU-hours.", "Its runs, timed or not, include those on the perfect crystal, but not any shared ones behind its element's energy."]}}